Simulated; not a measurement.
{"film": "amorphous In–Ga–Sn oxide (In:Ga:Sn = 4:1:1)", "defect": "one added H", "series": "Added H atoms in amorphous In–Ga–Sn oxide (In:Ga:Sn = 4:1:1), from site to site", "method": "Plane-wave PAW DFT in our DFT code, at the one k-point (¼, ¼, ¼) and at the film's own fixed lattice. r²SCAN found the structures, with the middle of a smooth cutoff at 330 eV in the searches and then at 540 eV. HSE06, DD-PBE0 and HISS are single points at those structures, at 510 eV. DD-PBE0 has 1/ε∞ = 0.254 of exact exchange, by the film's calculated ε∞, and HISS is a double range-separated hybrid. An even number of electrons was relaxed without spin, and then tested for a lower magnetic state in r²SCAN, but in the hybrids only at saddles with a narrow gap. \"HSE06, relaxed\" is no single point, but has each structure converged again in HSE06. At each charge DFT relaxed starting structures about the site, and for a full shell that stayed there a learned potential proposed more. The lowest form at the site was taken, which needn't be the lowest in the cell. Where hops were searched, it then settled, step by step, into any lower minimum that it reaches with its electrons kept, either over less than 0.2 eV or, if that minimum is no hop away, by a way no higher than its lowest hop. Values are for the settled form unless they say otherwise. H was searched throughout one sphere, of radius 3.5 Å about an O, so its forms lie at different places. At +1 it's a hydroxyl. At −1 it was searched as H⁻ on metal, and separately as a hydroxyl beside two electrons that metals trap within 4.2 Å of the H, and a level takes the lower of those in each method unless it says otherwise. That second search mostly began by drawing two metals together as the O between them made way, or by making room for a lone pair on any Sn, Sb or Ge. It had no learned potential, hops or settling, so how fast its form arises is unknown, and charge 0 wasn't started from it. A hop moves an O or H by over 1.5 Å to another site, or changes what an H is bonded to. It keeps any trapped electrons at every minimum and saddle on its way, and in r²SCAN has a barrier back of at least 0.15 eV. Its barrier is r²SCAN's highest saddle over the start, with no zero-point energy or correction for images. Where it has several, those within 0.1 eV of that one were tested too, and some lower ones, as where its prefactor is large. Its rate adds the waiting time over any of them that lengthens the wait by a quarter or more in some method. An untested one may still be the slowest. A rate is along that one way, and counts no time in any minimum but the start. A hop's end may fall further. A single hop may be undone, so these aren't the activation energies of diffusion. Climbing-image nudged elastic bands (NEBs) ran towards the likeliest neighbouring minima. A saddle was sought at each hump, and any that converged was relaxed down both sides, until saddles, or NEBs with no hump, joined the two ends, or a few rounds had run. The lowest hops found are given, with each sort of end in turn. Rates are from harmonic transition-state theory with quantum modes and no thermal expansion, times Skodje and Truhlar's tunnelling factor for a parabolic barrier. A prefactor is one saddle's rate divided by exp(−barrier/kT), so it includes the zero-point energy, which the barrier leaves out. Every method's rate has r²SCAN's prefactor, in which any other mode within 15 cm⁻¹ of zero counts as 15. The modes are the whole cell's, at the lower cutoff. Structures and charges are r²SCAN's. A metal counts as bonded to O and to H within 2.65 and 2.45 Å for In, 2.35 and 2.2 Å for Ga and 2.6 and 2.35 Å for Sn. A bond to O is broken or made if it passes that by 0.15 Å on both sides. Coordinates are in Å from the O, the vacant site, the H or the middle of two H.", "film's_making": "The film is modelled by 6 cubic and periodic cells of 155 atoms, with no surface and no hydrogen of their own. They're fully oxidised (In at +3, Ga at +3, Sn at +4), so no cation dopes them, and they have no carriers. A learned potential cooled each from a melt, at 30 K/ps from 1,900 to 700 K, at no pressure. Its cations began mixed at random, and cells so small can't show whether they would separate. r²SCAN relaxed the cells to zero pressure, though a cube keeps a shear stress, mostly of 1 to 2 GPa, and aged them: it put a vacancy (neutral, and +2) or a proton at each O, or a hydride beside each metal atom, relaxed, undid that and relaxed again, and kept forms that were over 0.04 eV lower with no O–O or metal–metal bond. A wider search can still find lower ones. A sputtered or ALD film isn't made so, and its structure may differ.", "known_errors": "A random sample of defects was repeated, across some tens of amorphous oxides of In or Sn with various other cations. At the same structures, 55 r²SCAN barriers differed in VASP by 0.04 eV (root mean square; 5% of their mean). Against the RPA at the same structures, 227 barriers differed by 14% of their mean in r²SCAN, 8% in HSE06, 7% in DD-PBE0 and 18% in HISS (root mean squares). On average r²SCAN's were 7% lower, and HISS's 7% higher. The following tests are of the same methods in amorphous In–Ga–Zn oxides, and not in this film. At 34 sites r²SCAN's search was repeated with twice the effort and another seed. Of their 50 lowest barriers, 37 stayed within 0.05 eV. The rest moved by a median of 24%, and three several-fold, mostly as the defect began in another form. At the full cutoff and with opposite finite differences, 12 hops' r²SCAN prefactors moved by 0.08 of a decade (root mean square; 20%), but the harmonic approximation itself wasn't tested. Converged again in cells eight times as large, in r²SCAN at the lower cutoff, 61 barriers moved by 0.10 eV (root mean square; 12% of their mean), and most where the defect rearranges the film widely. Nine more had saddles whose filled level lay over r²SCAN's conduction edge or within 0.3 eV of it, and at least four of those ionised. Even with their electrons kept at the defect, the nine fell by 25% on average (17% in HSE06 at those structures), and two by over 75%. ", "lab_check": "Nothing that this method gives for defects in this film has been checked against measurements. Against six measured amorphous oxides with Sn or Mg, HSE06's gaps were on average 31% too narrow, and HISS's and DD-PBE0's 12 and 15% off (root mean squares). What follows is of the same method in oxides of In, Ga and Zn alone. We found no measurement of single hops in a film, or of H⁻'s, so only H⁺'s long-range diffusion was tested. For H⁺ in crystalline In₂O₃, HSE06's diffusivity at 450 °C was 6 times the measured one, within our bar of 30 times, but its activation energy was 44% (0.21 eV) too high, which misses our bar of 25%. In amorphous InGaZnO₄, HSE06's diffusivity (a geometric mean of eight cells) was off from four measured ones by a factor of 12 (from the logarithms' root mean square), within the bar of 30, being about 12 times too low at 100 °C and 19 times too high at 400. Its activation energy was 54% (0.44 eV) over the slope through those four, which misses the bar of 25%, and the other methods' were 46 to 68% over. The search was widened after the first comparison, in which HSE06 had a factor of 14 and 61%. The four are from one study, by way of a later paper's figure, of films rich in H whose ratio we took to be 1:1:1, and don't lie on one line: deuterium's slope up to 200 °C is 0.89 eV, and H's from 300 °C is 1.29. In crystalline ZnO, where we set no bar as measured slopes disagree, HSE06's diffusivity at 300 °C was about 85 times two measured ones, which traps may lower. Models of films' anneals and transistors' drift that were built on like calculations have missed their tests against measurements.", "cell": {"atoms": "In40 Ga10 Sn10 O95", "side_Å": 12.74, "film's_density_g/cm³": 6.61}, "site": "cell 2, site 61, an O that was chosen at random, apart from its cell's others", "charges": [{"charge": "+1", "start": {"hydrogen_is": "a hydroxyl", "hydrogen": [{"nearest_O_Å": 1.0, "next_O_Å": 1.61, "between_those_O_Å": 2.6, "nearest_O's_metals": "In at 2.11 Å (5 O), In at 2.21 Å (6 O)", "Bader_charge_e": 0.6}]}, "search": "51 relaxations at neighbouring places, 76 NEBs and 72 saddles, after pooling with another search in this cell", "hops": [{"hop": "the proton moves to another O", "saddles_on_the_way": 2, "H_moves_Å": [1.98], "film's_change": {"furthest_move": "O by 0.62 Å", "move_over_0.5_Å": "1 O, 1 In and 1 Ga", "bonds_broken": "1 In–O and 1 Ga–O", "bonds_made": "2 In–O"}, "saddle": {"its_unstable_mode_moves_most": "H", "hydrogen": [{"nearest_O_Å": 1.187, "next_O_Å": 1.26, "between_those_O_Å": 2.38, "nearest_O's_metals": "In at 2.13 Å (6 O), In at 2.19 Å (4 O), In at 2.24 Å (5 O)", "Bader_charge_e": 0.61}], "atoms_within_3.5_Å_of_the_moving_H_xyz": "H 0.00 0.00 0.00; O 0.99 -0.55 0.37; O -0.65 0.99 -0.43; In 1.62 1.46 0.10; In 1.49 -1.53 -1.52; In -2.69 0.41 -0.41; O 0.42 -0.38 -2.81; Ga -0.45 1.98 -2.08; O -2.36 0.59 1.69; In 1.12 -1.60 2.35; O 0.03 -2.95 -1.19; O 0.83 2.61 1.72; O -2.71 -1.88 -0.01; O 0.93 3.15 -0.93; O -2.05 1.03 -2.59", "imaginary_wavenumber_cm⁻¹": 920}, "end": {"hydrogen_is": "a hydroxyl", "hydrogen": [{"nearest_O_Å": 0.975, "next_O_Å": 2.1, "between_those_O_Å": 2.71, "nearest_O's_metals": "In at 2.18 Å (6 O), In at 2.26 Å (5 O), In at 2.43 Å (5 O)", "Bader_charge_e": 0.59}]}, "end_over_the_start_eV": {"r²SCAN": 0.71, "HSE06": 0.84, "DD-PBE0": 0.84, "HISS": 0.98, "HSE06, relaxed": 0.81}, "barrier_eV": {"r²SCAN": 0.99, "HSE06": 1.09, "DD-PBE0": 1.1, "HISS": 1.29, "HSE06, relaxed": 1.07}, "barrier's_range_across_methods": {"eV": 0.3, "percent_of_their_mean": 27}, "zero-point_change_eV": -0.15, "other_saddles_that_slow_it": [{"over_r²SCAN's_highest_eV": {"r²SCAN": -0.3, "HSE06": -0.24, "DD-PBE0": -0.25, "HISS": -0.19}, "imaginary_wavenumber_cm⁻¹": 77, "zero-point_change_eV": -0.07, "prefactor_THz": {"100 °C": 150.0, "250 °C": 120.0, "400 °C": 120.0}}], "rates": {"100 °C": {"prefactor_THz": 14000.0, "log10_of_the_rate_per_second": {"r²SCAN": 2.8, "HSE06": 1.4, "DD-PBE0": 1.3, "HISS": -1.3, "HSE06, relaxed": 1.7}, "range_in_decades": 4.1, "H's_rate_over_D's": 4.2}, "250 °C": {"prefactor_THz": 4000.0, "log10_of_the_rate_per_second": {"r²SCAN": 6.0, "HSE06": 5.0, "DD-PBE0": 4.9, "HISS": 3.0, "HSE06, relaxed": 5.3}, "range_in_decades": 3.0, "H's_rate_over_D's": 2.7}, "400 °C": {"prefactor_THz": 2200.0, "log10_of_the_rate_per_second": {"r²SCAN": 7.9, "HSE06": 7.1, "DD-PBE0": 7.0, "HISS": 5.5, "HSE06, relaxed": 7.3}, "range_in_decades": 2.4, "H's_rate_over_D's": 2.1}}, "notes": ["Its prefactor is unusually large, as the modes are much softer at the saddle. The harmonic rate may be too high.", "Its rates, and H's over D's (in r²SCAN), count the other saddle given too, while the barrier and the prefactor beside them are those of r²SCAN's highest alone. A height over it is from single points at both saddles, as the search left them, with spin tested only at a narrow gap. Relaxed HSE06 takes HSE06's."]}, {"hop": "the proton moves to another O", "saddles_on_the_way": 3, "H_moves_Å": [4.19], "film's_change": {"furthest_move": "In by 1.52 Å", "move_over_0.5_Å": "1 In, 1 Ga and 5 O", "bonds_broken": "3 In–O and 1 Ga–O", "bonds_made": "4 In–O and 1 Sn–O"}, "saddle": {"its_unstable_mode_moves_most": "H", "hydrogen": [{"nearest_O_Å": 1.108, "next_O_Å": 1.37, "between_those_O_Å": 2.33, "nearest_O's_metals": "In at 2.07 Å (5 O), In at 2.12 Å (5 O), In at 2.14 Å (6 O)", "Bader_charge_e": 0.6}], "atoms_within_3.5_Å_of_the_moving_H_xyz": "H 0.00 0.00 0.00; O -0.46 0.44 -0.91; O -0.03 0.15 1.37; In -2.01 0.42 0.58; In 1.02 1.92 -0.58; O 1.14 -1.92 -1.17; O -1.77 -1.81 0.50; O 2.48 0.75 0.26; In -0.18 -0.61 -2.67; In -0.02 -2.93 0.43; O 1.73 0.44 -2.50; In 0.87 -0.58 3.00; O 0.10 3.13 0.81; In 2.97 -0.69 -1.26", "imaginary_wavenumber_cm⁻¹": 626}, "end": {"hydrogen_is": "a hydroxyl", "hydrogen": [{"nearest_O_Å": 1.005, "next_O_Å": 1.75, "between_those_O_Å": 2.75, "nearest_O's_metals": "In at 2.17 Å (6 O), In at 2.23 Å (6 O), In at 2.24 Å (6 O)", "Bader_charge_e": 0.62}]}, "end_over_the_start_eV": {"r²SCAN": 0.18, "HSE06": 0.29, "DD-PBE0": 0.29, "HISS": 0.4, "HSE06, relaxed": 0.3}, "barrier_eV": {"r²SCAN": 1.26, "HSE06": 1.35, "DD-PBE0": 1.36, "HISS": 1.51, "HSE06, relaxed": 1.34}, "barrier's_range_across_methods": {"eV": 0.26, "percent_of_their_mean": 19}, "zero-point_change_eV": -0.11, "rates": {"100 °C": {"prefactor_THz": 1000.0, "log10_of_the_rate_per_second": {"r²SCAN": -1.9, "HSE06": -3.3, "DD-PBE0": -3.3, "HISS": -5.4, "HSE06, relaxed": -3.0}, "range_in_decades": 3.5, "H's_rate_over_D's": 2.9}, "250 °C": {"prefactor_THz": 450.0, "log10_of_the_rate_per_second": {"r²SCAN": 2.6, "HSE06": 1.6, "DD-PBE0": 1.6, "HISS": 0.1, "HSE06, relaxed": 1.8}, "range_in_decades": 2.5, "H's_rate_over_D's": 2.2}, "400 °C": {"prefactor_THz": 290.0, "log10_of_the_rate_per_second": {"r²SCAN": 5.1, "HSE06": 4.3, "DD-PBE0": 4.3, "HISS": 3.1, "HSE06, relaxed": 4.5}, "range_in_decades": 1.9, "H's_rate_over_D's": 1.9}}}, {"hop": "the proton moves to another O", "saddles_on_the_way": 3, "H_moves_Å": [4.09], "film's_change": {"furthest_move": "In by 1.35 Å", "move_over_0.5_Å": "2 In, 4 O and 1 Ga", "bonds_broken": "3 In–O and 1 Ga–O", "bonds_made": "2 In–O, 1 Ga–O and 1 Sn–O"}, "saddle": {"its_unstable_mode_moves_most": "H", "hydrogen": [{"nearest_O_Å": 0.954, "next_O_Å": 2.23, "between_those_O_Å": 2.87, "nearest_O's_metals": "Ga at 1.88 Å (5 O), In at 2.14 Å (6 O)", "Bader_charge_e": 0.55}], "atoms_within_3.5_Å_of_the_moving_H_xyz": "H 0.00 0.00 0.00; O -0.16 0.79 0.50; O 0.04 -2.04 0.91; In 0.99 -1.70 -1.17; Ga -1.12 0.49 2.09; O 0.95 0.07 -2.36; In 1.56 1.74 1.37; O -0.87 -2.18 -1.76; In -1.87 -2.32 0.10; O -2.57 -0.61 1.46; O 2.23 -0.18 2.29; O 2.56 2.21 -0.54; O 2.64 -2.18 -0.03; O -1.86 2.18 1.91", "imaginary_wavenumber_cm⁻¹": 548}, "end": {"hydrogen_is": "a hydroxyl", "hydrogen": [{"nearest_O_Å": 0.976, "next_O_Å": 2.54, "between_those_O_Å": 2.87, "nearest_O's_metals": "Ga at 2.11 Å (6 O), In at 2.22 Å (6 O), In at 2.28 Å (5 O)", "Bader_charge_e": 0.6}]}, "end_over_the_start_eV": {"r²SCAN": 0.24, "HSE06": 0.38, "DD-PBE0": 0.39, "HISS": 0.55, "HSE06, relaxed": 0.38}, "barrier_eV": {"r²SCAN": 1.27, "HSE06": 1.38, "DD-PBE0": 1.39, "HISS": 1.51, "HSE06, relaxed": 1.39}, "barrier's_range_across_methods": {"eV": 0.23, "percent_of_their_mean": 17}, "zero-point_change_eV": -0.06, "rates": {"100 °C": {"prefactor_THz": 120.0, "log10_of_the_rate_per_second": {"r²SCAN": -3.1, "HSE06": -4.6, "DD-PBE0": -4.7, "HISS": -6.3, "HSE06, relaxed": -4.7}, "range_in_decades": 3.2, "H's_rate_over_D's": 1.5}, "250 °C": {"prefactor_THz": 99.0, "log10_of_the_rate_per_second": {"r²SCAN": 1.7, "HSE06": 0.7, "DD-PBE0": 0.6, "HISS": -0.5, "HSE06, relaxed": 0.6}, "range_in_decades": 2.3, "H's_rate_over_D's": 1.3}, "400 °C": {"prefactor_THz": 98.0, "log10_of_the_rate_per_second": {"r²SCAN": 4.5, "HSE06": 3.6, "DD-PBE0": 3.6, "HISS": 2.7, "HSE06, relaxed": 3.6}, "range_in_decades": 1.8, "H's_rate_over_D's": 1.3}}}, {"hop": "the proton moves to another O", "saddles_on_the_way": 5, "at_the_highest": "a rearrangement on the way", "H_moves_Å": [3.59], "film's_change": {"furthest_move": "In by 0.97 Å", "move_over_0.5_Å": "2 In and 3 O", "bonds_broken": "3 In–O", "bonds_made": "4 In–O and 1 Sn–O"}, "saddle": {"its_unstable_mode_moves_most": "O", "hydrogen": [{"nearest_O_Å": 0.997, "next_O_Å": 1.82, "between_those_O_Å": 2.69, "nearest_O's_metals": "Ga at 1.99 Å (5 O), Sn at 2.28 Å (6 O), In at 2.46 Å (5 O)", "Bader_charge_e": 0.6}], "moving_O's_metals": "In at 2.02 Å (5 O), In at 2.14 Å (6 O)", "atoms_within_3.5_Å_of_the_moving_O_xyz": "O 0.00 0.00 0.00; H 1.70 0.14 0.65; In -0.18 0.37 1.98; In -0.52 -1.93 -0.74; O 2.22 0.42 1.45; O 1.89 1.64 -0.99; O -2.45 -1.10 -0.81; O -1.40 -1.28 2.07; O 0.50 -1.15 -2.53; In -2.69 1.04 -0.99; O 0.59 -2.90 0.90; O -1.34 1.49 -2.43; In 2.24 0.03 -2.24; In 0.34 2.54 -1.97; O -1.31 2.23 2.29", "imaginary_wavenumber_cm⁻¹": 97}, "end": {"hydrogen_is": "a hydroxyl", "hydrogen": [{"nearest_O_Å": 0.973, "next_O_Å": 2.0, "between_those_O_Å": 2.68, "nearest_O's_metals": "Ga at 2.05 Å (5 O), In at 2.31 Å (5 O), Sn at 2.50 Å (6 O)", "Bader_charge_e": 0.57}]}, "end_over_the_start_eV": {"r²SCAN": 1.01, "HSE06": 1.2, "DD-PBE0": 1.21, "HISS": 1.46, "HSE06, relaxed": 1.21}, "barrier_eV": {"r²SCAN": 1.54, "HSE06": 1.68, "DD-PBE0": 1.69, "HISS": 1.92, "HSE06, relaxed": 1.7}, "barrier's_range_across_methods": {"eV": 0.37, "percent_of_their_mean": 22}, "zero-point_change_eV": -0.06, "rates": {"100 °C": {"prefactor_THz": 59.0, "log10_of_the_rate_per_second": {"r²SCAN": -7.1, "HSE06": -8.9, "DD-PBE0": -9.0, "HISS": -12.1, "HSE06, relaxed": -9.2}, "range_in_decades": 5.0, "H's_rate_over_D's": 1.0}, "250 °C": {"prefactor_THz": 45.0, "log10_of_the_rate_per_second": {"r²SCAN": -1.2, "HSE06": -2.5, "DD-PBE0": -2.6, "HISS": -4.8, "HSE06, relaxed": -2.7}, "range_in_decades": 3.6, "H's_rate_over_D's": 1.0}, "400 °C": {"prefactor_THz": 41.0, "log10_of_the_rate_per_second": {"r²SCAN": 2.1, "HSE06": 1.0, "DD-PBE0": 1.0, "HISS": -0.7, "HSE06, relaxed": 0.9}, "range_in_decades": 2.8, "H's_rate_over_D's": 1.0}}}], "notes": ["The search ended while the defect was still finding lower forms, so few of this one's hops were tried."]}, {"charge": "−1", "start": {"hydrogen_is": "H on metal", "hydrogen": [{"nearest_O_Å": 2.581, "its_metals": "In at 1.85 Å (6 O), In at 1.99 Å (5 O)", "Bader_charge_e": -0.47}]}, "search": "64 relaxations at neighbouring places, 16 NEBs and 21 saddles", "ionising": "It can give electrons to the conduction band, as it becomes a hydroxyl. In r²SCAN the lowest such way found has its top 0.72 eV over the start. That is only an upper bound, and has no rate, since the band lies well over its true edge at this k-point. That way is lower than any hop that was found at this charge, so in r²SCAN it would probably ionise first.", "hops": [{"hop": "H moves among the metals", "saddles_on_the_way": 1, "H_moves_Å": [3.48], "film's_change": {"furthest_move": "O by 1.28 Å", "move_over_0.5_Å": "7 O, 1 Ga and 2 In", "bonds_broken": "7 In–O and 1 Ga–O", "bonds_made": "4 In–O and 1 Ga–O"}, "saddle": {"its_unstable_mode_moves_most": "H", "hydrogen": [{"nearest_O_Å": 2.188, "its_metals": "In at 1.75 Å (4 O), In at 2.15 Å (6 O)", "Bader_charge_e": -0.37}], "atoms_within_3.5_Å_of_the_moving_H_xyz": "H 0.00 0.00 0.00; In -0.88 0.59 1.39; In 2.04 -0.23 -0.64; O 0.43 -1.11 -1.84; O 1.76 1.18 0.89; O -1.89 -1.17 0.61; O -0.95 2.50 -0.12; In -1.91 -1.34 -1.48; O 1.53 1.47 -1.81; Sn 1.17 2.81 -0.24; Ga 0.25 0.34 -3.08; O 0.27 0.86 3.18; O 2.37 -2.31 -0.32", "imaginary_wavenumber_cm⁻¹": 255}, "end": {"hydrogen_is": "H on metal", "hydrogen": [{"nearest_O_Å": 2.424, "its_metals": "In at 1.95 Å (5 O), In at 1.97 Å (5 O)", "Bader_charge_e": -0.44}]}, "end_over_the_start_eV": {"r²SCAN": 0.65, "HSE06": 0.66, "DD-PBE0": 0.66, "HISS": 0.69}, "barrier_eV": {"r²SCAN": 1.16, "HSE06": 1.18, "DD-PBE0": 1.18, "HISS": 1.27, "HSE06, relaxed": 1.19}, "barrier's_range_across_methods": {"eV": 0.11, "percent_of_their_mean": 9}, "zero-point_change_eV": -0.02, "rates": {"100 °C": {"prefactor_THz": 36.0, "log10_of_the_rate_per_second": {"r²SCAN": -2.1, "HSE06": -2.4, "DD-PBE0": -2.4, "HISS": -3.6, "HSE06, relaxed": -2.5}, "range_in_decades": 1.5, "H's_rate_over_D's": 1.2}, "250 °C": {"prefactor_THz": 37.0, "log10_of_the_rate_per_second": {"r²SCAN": 2.4, "HSE06": 2.2, "DD-PBE0": 2.2, "HISS": 1.3, "HSE06, relaxed": 2.1}, "range_in_decades": 1.1, "H's_rate_over_D's": 1.2}, "400 °C": {"prefactor_THz": 37.0, "log10_of_the_rate_per_second": {"r²SCAN": 4.9, "HSE06": 4.7, "DD-PBE0": 4.7, "HISS": 4.1, "HSE06, relaxed": 4.7}, "range_in_decades": 0.8, "H's_rate_over_D's": 1.2}}, "notes": ["At the end, relaxing in HSE06 led to another structure, with a move of 0.7 Å, so that has no value."]}, {"hop": "H moves among the metals", "saddles_on_the_way": 1, "H_moves_Å": [3.23], "film's_change": {"furthest_move": "O by 1.34 Å", "move_over_0.5_Å": "8 O and 1 In", "bonds_broken": "3 In–O and 4 Sn–O", "bonds_made": "4 In–O"}, "saddle": {"its_unstable_mode_moves_most": "H", "hydrogen": [{"nearest_O_Å": 2.177, "its_metals": "Sn at 1.89 Å (5 O), Sn at 2.02 Å (6 O)", "Bader_charge_e": -0.45}], "atoms_within_3.5_Å_of_the_moving_H_xyz": "H 0.00 0.00 0.00; Sn -1.30 1.36 0.08; Sn -0.77 -1.83 -0.37; O -0.52 -1.34 1.63; O -1.28 0.18 -1.77; O 2.28 0.15 -0.91; In 0.88 0.85 -2.19; In 1.59 -1.09 1.72; O -0.39 1.87 1.78; O 1.29 -2.27 -0.21; O 0.12 2.46 -1.09; O -2.99 0.44 0.78; In 1.26 2.81 1.15; O 1.16 -0.94 -3.06; O -2.82 -1.89 -0.54", "imaginary_wavenumber_cm⁻¹": 93}, "end": {"hydrogen_is": "H on metal", "hydrogen": [{"nearest_O_Å": 2.158, "its_metals": "Sn at 1.77 Å (5 O), Sn at 1.89 Å (5 O)", "Bader_charge_e": -0.45}]}, "end_over_the_start_eV": {"r²SCAN": 1.14, "HSE06": 1.01, "DD-PBE0": 1.0, "HISS": 0.82, "HSE06, relaxed": 1.01}, "barrier_eV": {"r²SCAN": 1.29, "HSE06": 1.17, "DD-PBE0": 1.17, "HISS": 1.11, "HSE06, relaxed": 1.18}, "barrier's_range_across_methods": {"eV": 0.18, "percent_of_their_mean": 15}, "zero-point_change_eV": 0.04, "rates": {"100 °C": {"prefactor_THz": 0.46, "log10_of_the_rate_per_second": {"r²SCAN": -5.7, "HSE06": -4.2, "DD-PBE0": -4.2, "HISS": -3.3, "HSE06, relaxed": -4.3}, "range_in_decades": 2.4, "H's_rate_over_D's": 1.0}, "250 °C": {"prefactor_THz": 0.57, "log10_of_the_rate_per_second": {"r²SCAN": -0.6, "HSE06": 0.5, "DD-PBE0": 0.4, "HISS": 1.1, "HSE06, relaxed": 0.4}, "range_in_decades": 1.7, "H's_rate_over_D's": 1.0}, "400 °C": {"prefactor_THz": 0.62, "log10_of_the_rate_per_second": {"r²SCAN": 2.2, "HSE06": 3.0, "DD-PBE0": 3.0, "HISS": 3.5, "HSE06, relaxed": 3.0}, "range_in_decades": 1.3, "H's_rate_over_D's": 1.0}}}]}], "note_on_the_runs": "A run of rough relaxations has up to four, with the time of all and the steps of the longest.", "run_times": ["rough r²SCAN relaxations of a search, in our DFT code, 34 runs (156 atoms): 210 to 1,416 s each on 4 vCPUs (AMD EPYC, Intel Xeon).", "rough r²SCAN bands, with their saddles and descents, in our DFT code, 92 runs (156 atoms): 147 to 5,610 s each on 4 vCPUs (AMD EPYC, Intel Xeon).", "r²SCAN saddle search and single point, in our DFT code, 7 runs (156 atoms): 185 to 439 s each on 8 vCPUs (AMD EPYC, AMD EPYC 9755, Intel Xeon).", "a rough r²SCAN saddle and its descents, in our DFT code, 2 runs (156 atoms): 615 to 622 s each on 4 vCPUs (Intel Xeon).", "single points in HSE06, DD-PBE0, HISS, with the search for lower states, in our DFT code, 12 runs (156 atoms): 39 to 62 s each on one H100.", "HSE06 saddle search and single point, in our DFT code, 6 runs (156 atoms): 29 to 39 s each on one H100.", "r²SCAN relaxation and single point, in our DFT code, 6 runs (156 atoms): 146 to 437 s each on 8 vCPUs (AMD EPYC, Intel Xeon).", "HSE06 relaxation and single point, in our DFT code, 6 runs (156 atoms): 22 to 33 s each on one H100.", "the whole cell's rough r²SCAN force constants, by finite differences, in our DFT code, 9 runs (156 atoms): 178 to 240 s each on one H100.", "single points in r²SCAN, HSE06, DD-PBE0, HISS, with the search for lower states, in our DFT code, 2 runs (156 atoms): 52 to 56 s each on one H100."]}